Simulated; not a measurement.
{"formula": "C10H18Cu2N4O10", "space_group": "P-1", "property": "surface energy and band edges", "of": {"face": "(0 1 0)", "termination": "half a plane of H, with O at 0.21 Å, 2 H at 0.99 Å, half a plane of H at 1.66 Å and NO at 1.99 Å beneath it as cut"}, "method": {"name": "r²SCAN+rVV10 on a slab, with HSE06 for the band edges that are marked so", "program": "dft", "known_error": "Magnets with a gap are untested, and on ten faces of other crystals ionisation energies were on average 0.8 eV too low in r²SCAN and 0.4 eV off in HSE06, and up to 1.7 and 1.1 too low."}, "notes": ["The slab was started in the crystal's magnetic order, and no other was tried at the face.", "Layers, chains or molecules can stay where the learned potential left them, with forces under the limit, so the outer atoms' moves are unsure.", "The moments are sizes, for each element's outermost atoms, however deep those lie. Each is within a sphere whose radius is about 0.4 of its atom's shortest bond, so a change in that bond at the face changes the value by that alone.", "The cut isn't flat, but goes round some atoms.", "The cut breaks only hydrogen bonds, 15.0 H···O (1.88 to 2.22 Å) per nm², for the two new faces together.", "The slab's atoms weren't shaken in DFT, so any distortion that orders the orbitals at the face may have been missed. In our tests with a U on six faces whose ions have a choice of orbitals, shaking lowered two surface energies, by 12 and 23%.", "The slab is bare and stoichiometric. A learned potential (PET-OMat) chose its cut and starting positions, from which r²SCAN+rVV10 relaxed it, with its middle held. A reconstruction may have been missed.", "The remaining notes are on the crystal's structure and ground state.", "r²SCAN binds monovalent Cu in oxides too weakly against divalent Cu and the metal, by about 0.1 eV for each Cu atom in our test against measurement. So it makes Cu₂O unstable against CuO and Cu, though the real one is stable.", "Without a U, the gap in r²SCAN+rVV10 of a compound with moments on an open d shell can be several times too narrow.", "r²SCAN+rVV10 can choose the wrong magnetic order, or give one to a crystal that really has none."], "caution": "The crystal's structure or ground state is in some doubt; see the notes after the results.", "values": {"surface_energy_J_per_m2": 0.28, "cleavage_energy_meV_per_A2": 34.5, "ionisation_energy_eV": 4.87, "electron_affinity_eV": 3.12, "ionisation_energy_hse06_eV": 6.01, "electron_affinity_hse06_eV": 2.13, "gap_at_face_eV": 1.75, "tensile_surface_stress_averaged_over_directions_N_per_m": 0.0, "outer_atoms_move_out_from_slab_middle_A": {"H": 0.25}, "moment_within_spheres_of_topmost_atoms_μB": {"Cu": 0.66}, "their_moment_within_spheres_in_the_crystal_μB": {"Cu": 0.66}}, "structure": {"cell": {"a": 7.155, "b": 7.398, "c": 7.615, "alpha": 89.85, "beta": 77.56, "gamma": 81.79}, "sites": [["N", "2i", 0.0285, 0.2723, 0.1826], ["N", "2i", 0.382, 0.6568, 0.8007], ["H", "2i", -0.0376, 0.2915, 0.3154], ["H", "2i", 0.082, 0.3891, 0.1419], ["H", "2i", 0.1406, 0.1674, 0.1645], ["H", "2i", 0.1512, 0.6153, 0.3798], ["H", "2i", 0.1807, 0.0276, 0.4223], ["H", "2i", 0.1982, 0.4809, 0.5256], ["H", "2i", 0.3861, 0.6733, 0.6671], ["H", "2i", 0.385, 0.5199, 0.8235], ["H", "2i", 0.5043, 0.6901, 0.8322], ["Cu", "2i", 0.1545, 0.7974, 0.9605], ["C", "2i", 0.1571, 0.1885, 0.7374], ["C", "2i", 0.3214, 0.0183, 0.4559], ["C", "2i", 0.339, 0.0963, 0.6163], ["C", "2i", 0.4545, 0.8364, 0.1676], ["C", "2i", 0.4804, 0.9223, 0.3379], ["O", "2i", 0.0811, 0.3429, 0.7016], ["O", "2i", 0.0829, 0.0923, 0.8643], ["O", "2i", 0.241, 0.586, 0.4586], ["O", "2i", 0.2918, 0.8916, 0.1273], ["O", "2i", 0.4135, 0.278, 0.9185]], "relaxed_in": "r²SCAN+rVV10", "starting_structure": "a measured one from the Crystallography Open Database", "slab": {"atoms": 132, "thickness_A": 22.0, "surface_cell": {"a": 7.15, "b": 7.62, "gamma": 102.4}}}, "ground_state": {"method": "r²SCAN+rVV10", "program": "dft", "energy_above_hull_meV_per_atom": 117, "magnetic_order": "ferromagnetic", "kind_of_order_is_decided_in_this_method": false}, "notes_on_the_results": {"notes": ["Another cut of this face gives 0.24 J/m².", "The remaining notes are on the crystal's structure and ground state.", "The magnetic order is undecided, since the lowest states are too close to rank with confidence.", "The gap depends on the order: in r²SCAN+rVV10 and on the same k-points, another state, with opposed spins and no net moment, has a gap that is 0.09 eV wider."]}, "run_times": {"this_property": ["The learned potential PET-OMat, first guess at the structure, which DFT may not use (44 atoms): 26 s on 4 vCPUs (AMD EPYC).", "The learned potential PET-OMat, screening and relaxations of candidate slabs, 4 runs: from 4.8 min (at most 96 atoms, 1 face) to 24 min (at most 200 atoms, 9 faces) on 16 vCPUs, summing to 44 min.", "r²SCAN+rVV10 relaxation in a fixed cell, 10 runs (spin-polarised, cell with vacuum): from 76 s (88 atoms, 9 k-points, 10 steps) to 3.5 min (176 atoms, 6 k-points, 13 steps) on 16 vCPUs (AMD EPYC), summing to 22 min.", "r²SCAN+rVV10 single point, 18 runs (spin-polarised): from 10 s (44 atoms, 36 k-points) to 83 s (176 atoms, 6 k-points, cell with vacuum) on 16 vCPUs (AMD EPYC), summing to 12 min.", "r²SCAN+rVV10 single point with band energies, 6 runs (spin-polarised): from 14 s (44 atoms, 3×3×3 k-mesh, bands at 1 k-point) to 3.1 min (176 atoms, 6 k-points, bands at 17 k-points, cell with vacuum) on 16 vCPUs (AMD EPYC), summing to 12 min.", "HSE06 single point with band energies (44 atoms, 3×3×3 k-mesh, bands at 3 k-points, spin-polarised): 56 s on 16 vCPUs (AMD EPYC).", "HSE06 single point, 5 runs (4 k-points, spin-polarised, cell with vacuum): from 1.7 min (88 atoms) to 4.3 min (132 atoms) on 16 vCPUs (AMD EPYC), summing to 14 min.", "Together these used 28 vCPU-hours.", "These runs were for 5 cuts of its faces together."]}}